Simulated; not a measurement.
{"formula": "Sm3OsO7", "space_group": "Cmcm", "property": "Mössbauer parameters", "of": {"nucleus": "189Os"}, "method": {"name": "r²SCAN", "program": "our DFT code", "known_error": "These runs use our DFT code's usual PAW data, as the ground state did."}, "notes": ["The parameters are for atoms at rest. Velocities are for the γ ray of 36.2 keV. The coupling is eQVzz, for the ground level's tabulated quadrupole moment Q of +860 mb (Stone, IAEA, INDC(NDS)-0833, 2021).", "The hyperfine field rests on the calculated magnetic order, leaves out its orbital and dipolar parts, which can be as large, and isn't given as a value. It has hardly been tested at this nucleus, and may be several times off.", "The isomer shift is against a source of ¹⁸⁹Ir, from the density at the nucleus by a straight line that is fitted to the measured shifts of 5 sites. So few sites, none of them in an alloy, make the known error itself unsure, and three of them are complex ions, which we calculated in salts of our own choice. We haven't compared this nucleus's calculated couplings with measured ones. Any hyperfine field from the 4f moments of Sm is left out.", "Spin–orbit coupling is left out, which can move the gradients at and beside Os. In our tests it moved some heavy elements' by next to nothing, and Bi's in Bi₂Se₃ by over half.", "The gradients are those of the magnetic state, whose order, uneven filling of the orbitals or slight distortion can give a site a gradient or an asymmetry that the structure's symmetry forbids.", "The gradient at Os depends on how its open d shell is filled, which spin–orbit coupling, left out here, can change. In our tests on four salts of Fe with nearly degenerate d orbitals, the splittings were mostly 1.6 to 3 times too large.", "The remaining notes are on the crystal's structure and ground state.", "Sm is calculated as trivalent, with its 4f electrons held in the core, so their moment and levels are left out. Its PAW file is pslibrary's, regenerated with an added f projector that was set by agreement with VASP.", "Sm's empty 4f level may really lie below the conduction band, and narrow the gap.", "With spin–orbit coupling a gap in r²SCAN is usually too narrow, so it needn't be nearer the real one than the gap without.", "The ground state's values with spin–orbit coupling are our DFT code's without it, plus the changes that VASP finds in r²SCAN, since our DFT code can't add it with our PAW files that hold 4f electrons in the core.", "The magnetic orders were compared without spin–orbit coupling, which is strong on Os, and can change which is lowest.", "r²SCAN can choose the wrong magnetic order, or give one to a crystal that really has none."], "caution": "The crystal's structure or ground state is in some doubt; see the notes after the results.", "values": {"sites": {"Os": {"isomer_shift_mm_per_s": -0.09, "quadrupole_coupling_mm_per_s": 10.14, "Vzz_1e21_V_per_m2": 14.2, "asymmetry": 0.49, "Vzz_axis": "towards a neighbouring O", "contact_hyperfine_field_T": null}}}, "structure": {"cell": {"a": 10.755, "b": 7.398, "c": 7.473}, "sites": [["Sm", "4a", 0, 0, 0], ["Sm", "8g", 0.2252, 0.3, 0.25], ["Os", "4b", 0, 0.5, 0], ["O", "4c", 0, 0.424, 0.25], ["O", "8g", 0.1321, 0.0251, 0.25], ["O", "16h", 0.126, 0.3114, 0.5367]], "relaxed_in": "r²SCAN", "starting_structure": "a measured one from the Crystallography Open Database"}, "ground_state": {"method": "r²SCAN", "program": "our DFT code", "energy_above_hull_meV_per_atom": 5, "magnetic_order_without_4f_moments": "antiferromagnetic"}, "notes_on_the_results": {"notes": ["At Os the calculation gives a contact hyperfine field of size 104.9 T.", "By Löwdin's projections in our DFT code, Os's d orbitals hold 5.71 electrons, and dxy + dx²−y² − (dxz + dyz)/2 − dz² is +0.05, with z along the axis of Vzz. These counts move charge from anions to cations, so they compare only between sites with like neighbours, and to about 0.03 electron. A positive imbalance makes Vzz more positive, but uneven p orbitals, which aren't counted, often outweigh it.", "The remaining notes are on the crystal's structure and ground state.", "The crystal lies 5 meV per atom above another structure of this formula, in space group Pna2_1.", "The ground state's band edges weren't searched for again with spin–orbit coupling, so its gap with that may be too wide.", "Without a U, the gap in r²SCAN of a compound with moments on an open d shell can be several times too narrow."]}, "run_times": {"this_property": ["Our DFT code, r²SCAN single point with electric field gradients (44 atoms, 75 k-points, spin-polarised): 2.1 min on 16 vCPUs (Intel Xeon).", "Our DFT code, r²SCAN single point (44 atoms, 75 k-points, spin-polarised): 57 s on 16 vCPUs (AMD EPYC).", "Together these used 48 vCPU-minutes."]}}